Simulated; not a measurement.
{"material": "amorphous Ge₃₉Se₅₄Te₇", "nominal_atomic_percent": {"Ge": 39.0, "Se": 54.0, "Te": 7.0}, "how_its_cells_were_made": "A learned potential (a NEP) cooled 6 melts of about 100 atoms (starting temperature 1200 K) at 0.7 K/ps, under 0.3 GPa, and another, PET-MAD, annealed them. VASP, in r²SCAN+rVV10 without spin, then relaxed each glass's atoms and volume at 0 K. The melts were cooled under a load, which was chosen to bring six trial glasses near their measured densities. So fast a quench leaves more disorder than a real glass has, and the composition may really crystallise or unmix.", "cells": 6, "density": {"method": "The volume that VASP's r²SCAN+rVV10 gave after the learned potential's quench.", "known_error": "It was about 4% under the measured density in 32 chalcogenide glasses and films.", "g_per_cm3": 4.49}, "thermal_conductivity": {"method": "Calculated by the harmonic theory of Allen and Feldman, in r²SCAN+rVV10 without spin, by our plane-wave PAW DFT code. That relaxed each cell's atoms again at its volume, to 0.003 eV/Å, and found its force constants by perturbation theory, at 300 eV and Γ. They were interpolated to 4×4×4 wavevectors, with the long-ranged forces of the Born charges. A mode's diffusivity sums its couplings to the others by the heat flux, and we gave that sum's delta function a Gaussian's standard deviation of 0.4 meV, which is four spacings of the lower half of the modes. The modes have Bose–Einstein statistics, and the structure is frozen at every temperature. Anharmonicity, the long free paths of sound waves, any electrons' heat and a film's interfaces are left out.", "known_error": "It usually reads low, and it failed its check on changes. For about 35 chalcogenide glasses and films at room temperature, it gave a median of about 0.75 of the measured value, and 0.6 to 1.15 for eight in ten. Most bulk selenides read about 0.7, as did Ge₂Sb₂Te₅, the best-measured film, while one laboratory's films and two Te-rich glasses mostly read high. It followed the changes among bulk Ge–Ga–Se glasses, but among like tellurides it did worse than assuming none. Other temperatures are unchecked, and many such glasses soften or crystallise below 600 K.", "numerical_tests": "In tests on about ten chalcogenide cells, another k-point moved the value at 300 K by up to 4%, and the recommended 500 eV by about 1% at most. Leaving out the Born charges' forces lowered it by 2 to 6%. VASP's force constants, with our own sum, gave 7% more in one cell. Twice the atoms moved GeSe₂'s by −1 ± 3%.", "at_300_k_w_per_m_k": 0.157, "its_standard_error_over_the_cells": 0.002, "by_cell_at_300_k_w_per_m_k": {"1": 0.151, "2": 0.163, "3": 0.149, "4": 0.16, "5": 0.159, "6": 0.159}, "thermal_diffusivity_at_300_k_mm2_per_s": 0.118, "by_temperature_w_per_m_k": {"100 K": 0.14, "150 K": 0.149, "200 K": 0.153, "250 K": 0.156, "300 K": 0.157, "400 K": 0.158, "500 K": 0.159, "600 K": 0.159}}, "minimum_thermal_conductivity": {"method": "Cahill and Pohl's formula, for comparison, with the speeds of sound from Voigt's averages of VASP's r²SCAN+rVV10 elastic constants. For those a learned potential proposed how the ions follow a strain.", "known_error": "It reads high. For about 35 chalcogenides, the value at 300 K was a median 1.3 times the measured one, and 1.1 to 2.1 for eight in ten. Such cells' Young's moduli average about 14% under the measured ones, so the speeds are probably a little low.", "longitudinal_and_transverse_speeds_km_per_s": [2.44, 1.36], "at_300_k_w_per_m_k": 0.3, "at_high_temperature_w_per_m_k": 0.3}, "thermodynamics": {"method": "Our harmonic sums over the same r²SCAN+rVV10 modes of our DFT code, at constant volume.", "known_error": "They weren't checked against measurements. They leave out anharmonicity, expansion, the glass transition and the configurational entropy.", "heat_capacity_j_per_g_k": {"100 K": 0.215, "150 K": 0.257, "200 K": 0.278, "250 K": 0.289, "300 K": 0.296, "400 K": 0.303, "500 K": 0.306, "600 K": 0.308}, "vibrational_entropy_at_300_k_j_per_k_and_mole_of_atoms": 40.4, "zero_point_energy_mev_per_atom": 27.2}, "vibrations": {"method": "Our sums over the same harmonic r²SCAN+rVV10 modes and Allen–Feldman diffusivities of our DFT code, with the cells pooled. A participation ratio is 1 where all atoms share a mode's energy equally.", "known_error": "They weren't checked against measurements. In four cells of various glasses, VASP's wavenumbers agreed within about 5 cm⁻¹ (root mean square). So small a cell describes the lowest band poorly, and overstates a localised mode's participation ratio.", "columns": ["per cent of the modes", "their mean diffusivity in mm²/s", "per cent of the conductivity at 300 K", "their mean participation ratio at Γ", "per cent of the infrared intensity at Γ, by the Born charges of every cell"], "by_wavenumber_per_cm": {"0 to 20": [1.9, 0.541, 9.3, 0.34, 0.1], "20 to 40": [7.7, 0.315, 21.7, 0.44, 0.8], "40 to 60": [10.0, 0.22, 19.6, 0.45, 1.6], "60 to 80": [11.3, 0.17, 17.0, 0.46, 2.5], "80 to 100": [10.9, 0.126, 12.1, 0.46, 3.8], "100 to 120": [7.8, 0.095, 6.5, 0.39, 3.9], "120 to 140": [5.0, 0.062, 2.7, 0.28, 3.3], "140 to 160": [3.8, 0.035, 1.1, 0.18, 5.4], "160 to 180": [4.4, 0.026, 0.9, 0.14, 6.5], "180 to 200": [5.2, 0.027, 1.2, 0.14, 6.9], "200 to 220": [6.2, 0.029, 1.5, 0.16, 10.0], "220 to 240": [4.4, 0.025, 0.9, 0.13, 11.4], "240 to 260": [5.2, 0.045, 1.9, 0.16, 18.0], "260 to 280": [5.3, 0.035, 1.4, 0.16, 10.1], "280 to 300": [6.1, 0.032, 1.5, 0.15, 9.3], "300 to 320": [3.9, 0.02, 0.6, 0.11, 5.5], "320 to 340": [0.7, 0.008, 0.0, 0.05, 1.0]}}, "dielectric_response": {"method": "Perturbation theory in r²SCAN+rVV10 by our DFT code, on one shifted k-point, with the ions' part from the harmonic modes at Γ. One soft mode can dominate that part in a cell, so these are medians over every cell.", "known_error": "These weren't checked against measurements, and defect levels in a quenched cell's gap can inflate them. In 99 chalcogenide cells the electronic constant was a median 6% above that of a method in VASP, and the static one 9%. In cells 1, 2, 3, 5 and 6, the program warned that the k-points may be too few for this response.", "electronic_dielectric_constant": 8.1, "static_dielectric_constant": 13.3, "mean_born_charges_e": {"Ge": 2.22, "Se": -1.48, "Te": -1.08}}, "run_times": ["r²SCAN+rVV10 relaxation, perturbation theory with a field and Allen–Feldman sums in our DFT code, 6 runs (100 atoms): 962 to 1,291 s each on 16 vCPUs (AMD EPYC)."]}